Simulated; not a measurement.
{"formula": "BeGeAs2", "space_group": "I-42d", "property": "point defect", "of": {"defect": "Ni on Ge's site"}, "method": {"name": "HSE06 supercell at one k-point, with the atoms held where r²SCAN left them after a search in PBEsol, and corrected for its size", "program": "VASP 6.6.1, with our DFT code for the band gap and the permittivities, our DFT code for the step to the valence-band top, and pydefect 0.10.1 for the correction", "known_error": "Twelve levels of V to Ni in five semiconductors, none an oxide or halide, lay 0.2 eV too near the valence band on average and up to 0.75. Any check of this hybrid's levels against measurement, here or in the notes, used r²SCAN's step from the supercell's highest filled level to the valence-band top. None was repeated with the hybrid's own step, which is used here. That step is calculated in our DFT code, and is taken to be the same in VASP."}, "notes": ["Charges from +2 to −4 were calculated, in a supercell of 48 atoms whose images lie 10.1 Å apart. There, at one mean-value k-point, away from Γ, VASP relaxed 32 defect structures with PBEsol, and then, with r²SCAN, the best at each charge that the defect held. A relaxation stops, often at its first step in the second functional, once it is predicted to gain under 4 meV more in the first or 8 meV in the second, and that gain is counted. One that runs out of steps may have up to 50 meV left. The size correction (after Kumagai and Oba) uses a static permittivity of 12.1 to 12.3 by axis.", "Where Ni has a partly filled d or f shell, its levels are less sure, since its structures and spins are r²SCAN's, and a hybrid too can misplace such a shell.", "Only the nearest neighbours are listed, so longer bonds may be left out."], "values": {"host_band_gap_eV": 1.3, "stable_charges": [0, -1, -2], "transition_levels": [{"charges": "0/-1", "above_valence_band_eV": 0.12, "below_conduction_band_eV": 1.18}, {"charges": "-1/-2", "above_valence_band_eV": 0.7, "below_conduction_band_eV": 0.59}]}, "structure": {"cell": {"a": 5.4, "c": 10.849}, "sites": [["Be", "4a", 0, 0, 0], ["Ge", "4b", 0, 0, 0.5], ["As", "8d", 0.2217, 0.25, 0.125]], "relaxed_in": "r²SCAN", "starting_structure": "a calculated one from the Materials Project"}, "ground_state": {"method": "r²SCAN", "program": "our DFT code", "energy_above_hull_meV_per_atom": 0, "magnetic_order": "none"}, "notes_on_the_results": {"notes": ["VASP then ran HSE06 on five of the defect's structures and on the perfect cell, with the atoms held. Those are the states that were stable in r²SCAN or might become so, and the hybrid hasn't tested any other charge. The valence-band top is the perfect cell's highest level, moved by HSE06's own step from its k-point to the true top, and the gap of 1.3 eV is HSE06's by our DFT code. The step from the perfect cell's highest filled level to the valence-band top is 0.67 eV, by two HSE06 runs in our DFT code on r²SCAN's structures: the perfect supercell at its one k-point, and the crystal's own cell on a k-mesh. Having only one k-point shifts that level, usually downwards through the exact exchange, and counting the step from it cancels that error.", "As the Fermi level rises through the gap, the defect's charge goes from 0 to −1, then −2. (0/−1) lies 0.12 eV above the valence-band top and 1.18 eV below the conduction-band bottom. (−1/−2) lies 0.70 eV above the valence-band top and 0.59 eV below the conduction-band bottom. No positive state was found to be stable in the gap (though the crossing (+1/0) lies only 0.30 eV inside the valence band).", "Counting from the valence-band top, the study from r²SCAN's energies, in the same gap, has (0/−1) at 0.29 eV; (−1/−2) at 0.94 eV.", "At a charge of −2, with two unpaired electrons and 80% of the atoms' spin on one Ni, it has 4 As at 2.33 to 2.36 Å, where Ge had 4 As at 2.43 Å. At a charge of −1, with three unpaired electrons and 61% of the atoms' spin on one Ni, it has 4 As at 2.35 Å, where Ge had 4 As at 2.43 Å. At a charge of 0, with two unpaired electrons and 71% of the atoms' spin on one Ni, it has 4 As at 2.34 Å, where Ge had 4 As at 2.43 Å.", "The remaining notes are on the crystal's structure and ground state.", "At its size, the gap in r²SCAN is typically 20 to 40% too narrow, by our tests, and can be under half the real one."]}, "run_times": {"this_property": ["Our DFT code, r²SCAN single point (8 atoms, 75 k-points): 8 s on 4 vCPUs (AMD EPYC).", "Our DFT code, HSE06 single point with band energies (8 atoms, 5×5×5 k-mesh, bands at 4 k-points): 63 s on 16 vCPUs (AMD EPYC).", "Our DFT code, r²SCAN single point with band energies (8 atoms, 147 k-points, bands at 4 k-points): 8 s on 4 vCPUs (AMD EPYC).", "Our DFT code, r²SCAN DFPT Γ-point phonons, permittivity and Born charges with their ground state (8 atoms, 147 k-points, 8×8×8 k-mesh for the density and further k-points of its own for the field's response): 3.5 min on 4 vCPUs (Intel Xeon 6975P-C).", "pydefect, finite-size charge corrections, 37 runs: 2 to 3 s each on 4 vCPUs (Intel Xeon), summing to 76 s.", "Our DFT code, HSE06 single point of the perfect supercell for the step to the valence-band top (48 atoms, 1 k-point): 18 s on 16 vCPUs (Intel Xeon).", "Our DFT code, HSE06 single point with band edges for the step to the valence-band top (8 atoms, 125 k-points): 17 s on 16 vCPUs (Intel Xeon).", "Its runs, timed or not, include those on the perfect crystal, and the semilocal search for the defect's structures."]}}